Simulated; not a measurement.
{"formula": "Sn6Te5Se", "space_group": "C2/m", "property": "electric field gradients and quadrupole couplings", "method": {"name": "r²SCAN+rVV10", "program": "dft", "known_error": "In our tests on 74 crystals, 83 quadrupole couplings of various elements lay typically 10% from the measured ones, and within 25% four times in five, though small ones can be far off."}, "notes": ["The gradients are for atoms at rest. Vzz is the tensor's principal value of largest size. A site's number counts its element's sites in the structure's order.", "Spin–orbit coupling is left out, which can move the gradients at and beside Sn and Te. In our tests it moved some heavy elements' by next to nothing, and Bi's in Bi₂Se₃ by over half.", "The remaining notes are on the crystal's structure and ground state.", "The ground state's two gaps alone don't show whether spin–orbit coupling has inverted the bands."], "caution": "Some of these results are doubtful; see the notes after them.", "values": {"sites": {"Sn1": {"Vzz_1e21_V_per_m2": 3.98, "asymmetry": 0.06}, "Sn2": {"Vzz_1e21_V_per_m2": 3.44, "asymmetry": 0.11}, "Te1": {"Vzz_1e21_V_per_m2": 4.49, "asymmetry": 0.05}, "Te2": {"Vzz_1e21_V_per_m2": -2.52, "asymmetry": 0.94}, "Te3": {"Vzz_1e21_V_per_m2": -3.17, "asymmetry": 0.03}, "Se": {"Vzz_1e21_V_per_m2": 0.6, "asymmetry": 0.11, "Vzz_axis": "along c"}}}, "structure": {"cell": {"a": 7.679, "b": 13.32, "c": 7.684, "beta": 109.54}, "sites": [["Sn", "4i", 0.2588, 0, 0.7448], ["Sn", "8j", 0.2429, 0.3384, 0.7441], ["Te", "2a", 0, 0, 0], ["Te", "4g", 0, 0.3278, 0], ["Te", "4h", 0, 0.1654, 0.5], ["Se", "2d", 0, 0.5, 0.5]], "relaxed_in": "r²SCAN+rVV10", "starting_structure": "a calculated one from the Alexandria database"}, "ground_state": {"method": "r²SCAN+rVV10", "program": "dft", "energy_above_hull_meV_per_atom": 15, "magnetic_order": "none"}, "notes_on_the_results": {"notes": ["By Löwdin's projections, Se's p orbital along the axis of Vzz holds 1.49 electrons, and the two across it 1.50 each on average. These counts move charge from anions to cations, so they compare only between sites with like neighbours, and to about 0.03 electron. In our tests an imbalance of under 0.2 electron followed the gradient poorly.", "At Sn1, Sn2, Te1, Te2 and Te3, a coarser mesh of k-points may change the gradient by up to a quarter, or by 0.04 × 10²¹ V/m² where it is small.", "Where the asymmetry is near 1, Vzz's sign and axis say little.", "The remaining notes are on the crystal's structure and ground state.", "The ground state's bands, in r²SCAN+rVV10, touch or overlap only slightly, and that functional can close a real gap."]}, "run_times": {"this_property": ["r²SCAN+rVV10 single point with electric field gradients, 2 runs (12 atoms): 20 s (294 k-points) and 33 s (525 k-points) on 16 vCPUs (AMD EPYC).", "r²SCAN+rVV10 single point (12 atoms, 294 k-points): 27 s on 16 vCPUs (AMD EPYC).", "Together these used 21 vCPU-minutes."]}}